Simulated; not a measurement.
{"formula": "KBiSnCl6", "space_group": "P4_2nm", "property": "Mössbauer parameters", "of": {"nucleus": "119Sn"}, "method": {"name": "r²SCAN+rVV10", "program": "dft", "known_error": "In our tests its isomer shifts missed 27 measured ones by 0.12 mm/s on average, and its splittings were typically a quarter off, and too large for tin(II)."}, "notes": ["The parameters are for atoms at rest. Velocities are for the γ ray of 23.87 keV. The splitting has the sign of eQVzz, for the excited level's tabulated quadrupole moment Q of −132 mb (Stone, IAEA, INDC(NDS)-0833, 2021).", "The isomer shift is against CaSnO₃ or SnO₂, from the density at the nucleus by a straight line that is fitted to the measured shifts of 27 sites. How well it ranks similar crystals hasn't been tested.", "Spin–orbit coupling is left out, which can move the gradients at and beside Bi and Sn. In our tests it moved some heavy elements' by next to nothing, and Bi's in Bi₂Se₃ by over half.", "The remaining notes are on the crystal's structure and ground state.", "Without spin–orbit coupling, the gap in r²SCAN+rVV10 of a compound of Pb, Bi or Po can be far wider than the real one, as it is in PbTe and Bi₂Te₃.", "With spin–orbit coupling a gap in r²SCAN+rVV10 is usually too narrow, so it needn't be nearer the real one than the gap without."], "values": {"sites": {"Sn": {"isomer_shift_mm_per_s": 4.33, "quadrupole_splitting_mm_per_s": 0.18, "Vzz_1e21_V_per_m2": -2.17, "asymmetry": 0.04, "Vzz_axis": "along c"}}}, "structure": {"cell": {"a": 6.723, "c": 12.875}, "sites": [["K", "2a", 0, 0, 0], ["Bi", "2a", 0, 0, 0.3333], ["Sn", "2a", 0, 0, 0.6681], ["Cl", "4c", 0.1839, 0.1839, 0.4975], ["Cl", "4c", 0.203, 0.203, 0.1851], ["Cl", "4c", 0.2153, 0.2153, 0.823]], "relaxed_in": "r²SCAN+rVV10", "starting_structure": "a calculated one from the Alexandria database"}, "ground_state": {"method": "r²SCAN+rVV10", "program": "dft", "energy_above_hull_meV_per_atom": 65, "magnetic_order": "none"}, "notes_on_the_results": {"notes": ["By Löwdin's projections, Sn's valence shell holds 1.94 s and 1.27 p electrons, of which the p orbital along the axis of Vzz holds 0.44 electrons, and the two across it 0.42 each on average. These counts move charge from anions to cations, so they compare only between sites with like neighbours, and to about 0.03 electron. In our tests an imbalance of under 0.2 electron followed the gradient poorly. In a few test crystals an s electron was worth about +3.6 mm/s of shift, and a p electron −0.4."]}, "run_times": {"this_property": ["r²SCAN+rVV10 single point with electric field gradients (18 atoms, 64 k-points): 53 s on 4 vCPUs (Intel Xeon).", "r²SCAN+rVV10 single point (18 atoms, 64 k-points): 68 s on 4 vCPUs (Intel Xeon).", "Together these used 8.1 vCPU-minutes."]}}